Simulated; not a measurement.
{"formula": "AgIn2SbTe2", "space_group": "Cmc2_1", "property": "Mössbauer parameters", "of": {"nucleus": "121Sb"}, "method": {"name": "r²SCAN+rVV10", "program": "dft", "known_error": "In our tests its isomer shifts missed 16 measured ones by 0.5 mm/s on average, and its quadrupole couplings missed 83 measured ones of various elements, three of them Sb's, by 10% in the median."}, "notes": ["The parameters are for atoms at rest. Velocities are for the γ ray of 37.13 keV. The coupling is eQVzz, for the ground level's tabulated quadrupole moment Q of −543 mb (Stone, IAEA, INDC(NDS)-0833, 2021).", "The isomer shift is against InSb, from the density at the nucleus by a straight line that is fitted to the measured shifts of 16 sites. In our tests that line put InSb itself at +0.47 mm/s, and not at zero. How well it ranks similar crystals hasn't been tested.", "Spin–orbit coupling is left out, which can move the gradients at and beside In, Sb and Te. In our tests it moved some heavy elements' by next to nothing, and Bi's in Bi₂Se₃ by over half.", "The remaining notes are on the crystal's structure and ground state.", "r²SCAN+rVV10 puts Cu's and Ag's filled d levels too high, so such a compound's gap is typically 0.6 to 1.1 eV too narrow, and can close."], "structure": {"cell": {"a": 13.727, "b": 7.895, "c": 7.571}, "sites": [["Ag", "4a", 0, 0.1789, 0], ["In", "8b", 0.154, 0.3202, 0.4859], ["Sb", "4a", 0, 0.1376, 0.3532], ["Te", "8b", 0.168, 0.3369, 0.8666]], "relaxed_in": "r²SCAN+rVV10", "starting_structure": "a calculated one from the Alexandria database"}, "values": {"sites": {"Sb": {"isomer_shift_mm_per_s": -0.27, "quadrupole_coupling_mm_per_s": 13.39, "Vzz_1e21_V_per_m2": -30.5, "asymmetry": 0.29, "Vzz_axis": "at 31° to its shortest bond (to Ag)"}}}, "ground_state": {"method": "r²SCAN+rVV10", "program": "dft", "energy_above_hull_meV_per_atom": 85, "magnetic_order": "none"}, "notes_on_the_results": {"notes": ["By Löwdin's projections, Sb's valence shell holds 1.62 s and 3.70 p electrons, of which the p orbital along the axis of Vzz holds 1.51 electrons, and the two across it 1.09 each on average. These counts move charge from anions to cations, so they compare only between sites with like neighbours, and to about 0.03 electron. In our tests such counts followed large changes of a gradient, but not always those of about 10%. In a few test crystals an s electron was worth about −19 mm/s of shift, and a p electron +1."]}, "run_times": {"this_property": ["r²SCAN+rVV10 single point with electric field gradients (12 atoms, 96 k-points): 43 s on 4 vCPUs (AMD EPYC).", "r²SCAN+rVV10 single point (12 atoms, 96 k-points): 52 s on 4 vCPUs (AMD EPYC).", "Together these used 6.3 vCPU-minutes."]}}